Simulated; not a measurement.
{"step": "Cu(acac)2* + O* → Cu(CH3C(O)CHC(CH2)O)(acac)* + OH*", "abbreviations": {"acac": "acetylacetonate, C5H7O2"}, "face": "Cu(111)", "about": "Part of a network of reactions for the thermal atomic layer deposition of Cu on itself. The slab was cut from the crystal at rev-vdW-DF2's lattice (a = 3.608 Å), and is 6.2 Å thick, with its lowest 50% of atoms held. In rev-vdW-DF2's tests of this slab with Cl, CO and an adatom, a finer k-mesh than the energies' moved an energy of adsorption by up to 0.02 eV (1.4%), a wider cell (where the site was the same) by 0.03 eV (2.2%), and more held layers by 0.04 eV (3.0%), where the percentages are of those energies' mean size.", "method": "Plane-wave PAW DFT in our DFT code. rev-vdW-DF2 made the structures and vibrations, from starts that learned potentials proposed, and r²SCAN+rVV10, optB88-vdW and RPBE are single points on those structures. optB88-vdW is close kin to rev-vdW-DF2, so their agreement shows little, and RPBE has no dispersion, so it binds large fragments too weakly. A star marks what is adsorbed. Each fragment is alone in its cell on a clean face, where a film that grows is crowded and rough. Energies are electronic, with no zero-point energy unless they say so. The slab is Cu100, with its lowest 50 atoms held, in a cell of 1.41 nm² by 25 Å, with a dipole correction. Its k-mesh is 2×2 shifted for structures and 3×3 shifted for energies, which are extrapolated from a Gaussian smearing of 0.2 eV. Each energy had a search for lower electronic states. rev-vdW-DF2's also tested for a magnet, and the other methods have spin only where it found one. Wavenumbers are with the slab held still, so by the reduced mass the stretch of a bond to one of its atoms is too low, by up to about half where that atom is much the lighter. Reactants and products are each at their lowest found, and apart, from runs that aren't among those timed here. For a metal complex that any cycle doses, a whole silane, H2, O2, O3 and N2O, that is only among the forms in which it lands from the gas. Atoms count as bonded within 1.22 times the sum of their covalent radii plus 0.1 Å, and hollows of different stacking aren't told apart.", "search": "The learned potential PET-MAD began 18 scans and 40 guesses with the bonds half made, and refined the lowest, which it also tried at 24 other places. Another learned potential climbed from 32 copies of the lowest tops. DFT tried 4 of the lowest paths, and a lower one may exist. Moves between sites and conformers are taken to be faster than the step. One calculator jumped between all these structures, which is the likely cause of any warning on its trajectory's energy.", "known_errors": ["Against 15 barriers of small molecules on Ru, Rh, Ir and NiAl, derived from measurements (three are those of functionals that match molecular beams, one of them RPBE), the mean absolute error was 0.41 eV (46% of the mean size) in rev-vdW-DF2, 0.50 (55%) in r²SCAN+rVV10, 0.35 (39%) in optB88-vdW and 0.16 (18%) in RPBE. On average rev-vdW-DF2 put the 7 from the gas 0.56 eV (77%) too low, the 5 splittings on the surface 0.29 eV (31%) too low and the 3 recombinations 0.28 eV (22%) too high. In rev-vdW-DF2, 29 differences between them of over 0.2 eV (0.87 on average) were 58% off, and 86% had the right sign. So rev-vdW-DF2 missed our pass mark (0.2 eV and 25%, with differences under 50% off and 85% right in sign). RPBE met it. Trends between faces are barely tested. No measured case had a halogen, a precursor or a large ligand, or was on Mo or a silicide.", "In all 26 whole reactions that were checked against tabulated enthalpies (of metal halides, carbonyls and RuO₄), all four methods put the way from the gaseous precursor to the film too far uphill, by a mean 1.6 to 1.9 eV a molecule (47% to 57% of the mean size). Their spread doesn't show this error, and how it's shared among the steps is unknown.", "A random 162 steps were searched again on PET-MAD alone, about three times as hard and from another seed. In rev-vdW-DF2 its top was over 0.1 eV lower (about 14% of a typical barrier) in 24, and that much higher in 11. Only 10 of the lower ones were converged saddles that lead to the products, and those were at most 0.5 eV lower.", "As a test of the program alone, VASP made r²SCAN+rVV10 single points on the same structures for 1099 steps of smaller fragments without spin. Its barriers differed from our DFT code's by a mean 0.004 eV (0.6% of their mean size), and by at most 0.03."], "outcome": "The top is a saddle that was converged on DFT's forces, with a negative curvature along its mode. DFT relaxations from its two sides gave the structures before and after it. Those could stop at 0.05 eV/Å, so either may be a shelf and no true minimum.", "top_above_the_reactants_eV": {"rev-vdW-DF2": 0.4, "r²SCAN+rVV10": 0.38, "optB88-vdW": 0.46, "RPBE": 0.58, "range": "0.20 eV, 44% of their mean size (0.08 eV without RPBE)"}, "reaction_energy_eV": {"rev-vdW-DF2": -0.4, "r²SCAN+rVV10": -0.64, "optB88-vdW": -0.31, "RPBE": 0.02, "range": "0.66 eV, 193% of their mean size (0.33 eV without RPBE)", "signs": "too near zero to tell"}, "rates": {"about": "By transition-state theory, at kT/h over the highest in free energy of the top and the two sides, with no tunnelling, diffusion or count of equivalent paths. Where two fragments meet, a constant is per site, and is to be multiplied by both coverages. The adsorbate's atoms vibrate harmonically on a rigid slab, with imaginary modes and those under 50 cm⁻¹ raised to that, which understates the entropy of what is loosely bound.", "°C": [200, 300, 400], "forward": {"rev-vdW-DF2_zero_point_change_to_the_top_eV": -0.13, "rev-vdW-DF2_prefactor_over_the_top_at_300_°C_per_s": "9.0e+11", "log10_rate_constant_per_s": {"rev-vdW-DF2": [9.1, 9.6, 10.0], "r²SCAN+rVV10": [9.3, 9.7, 10.1], "optB88-vdW": [8.5, 9.1, 9.5], "RPBE": [7.2, 8.1, 8.7], "range": [2.1, 1.6, 1.4], "range_without_RPBE": [0.8, 0.6, 0.6]}}, "backward": {"rev-vdW-DF2_zero_point_change_to_the_top_eV": -0.09, "rev-vdW-DF2_prefactor_over_the_top_at_300_°C_per_s": "4.0e+12", "log10_rate_constant_per_s": {"rev-vdW-DF2": [5.0, 6.4, 7.3], "r²SCAN+rVV10": [2.7, 4.4, 5.6], "optB88-vdW": [5.4, 6.7, 7.5], "RPBE": [7.7, 8.5, 9.1], "range": [5.0, 4.1, 3.5], "range_without_RPBE": [2.7, 2.3, 1.9]}}}, "in_rev-vdW-DF2": {"apart": {"Cu(acac)2*": "Cu to 3 Cu; O to 2 Cu; C to 1 Cu", "O*": "O to 3 Cu", "Cu(CH3C(O)CHC(CH2)O)(acac)*": "Cu to 3 Cu; C to 1 Cu (×2); O to 1 Cu (×3)", "OH*": "O to 3 Cu"}, "along_the_path": {"before": {"eV_against_the_top_on_the_structures_mesh": -0.51, "parting_C25–H27_Å": 1.1, "forming_H27–O30_Å": 2.29, "bonded": "Cu to 3 Cu; O to 2 Cu; C to 1 Cu; O to 3 Cu"}, "top": {"eV_against_the_top_on_the_structures_mesh": 0.0, "parting_C25–H27_Å": 1.43, "forming_H27–O30_Å": 1.19, "bonded": "Cu to 3 Cu; O to 1 Cu (×2); C to 1 Cu; O to 3 Cu"}, "after": {"eV_against_the_top_on_the_structures_mesh": -0.1, "parting_C25–H27_Å": 1.88, "forming_H27–O30_Å": 1.01, "bonded": "Cu to 3 Cu; O to 1 Cu (×2); C to 1 Cu; O to 3 Cu"}}, "at_the_top": {"bonds_to_the_slab_Å": {"Cu1–Cu(s)": [2.46, 2.51, 2.73], "O15–Cu(s)": [2.04], "C22–Cu(s)": [2.19], "O29–Cu(s)": [2.09], "O30–Cu(s)": [1.96, 1.97, 1.98]}, "own_bonds_Å": {"C2–C6": 1.5, "Cu1–O7": 1.94, "C6–O7": 1.28, "C6–C8": 1.42, "C8–C10": 1.39, "C10–C11": 1.5, "C10–O15": 1.3, "C16–C20": 1.51, "Cu1–O21": 1.94, "C20–O21": 1.27, "C20–C22": 1.44, "C22–C24": 1.48, "C24–C25": 1.42, "C24–O29": 1.31, "H27–O30": 1.19}, "bader_charge_e": -1.65, "bader_charges_e": {"Cu1": 0.65, "C2": -0.0, "C6": 0.78, "O7": -1.14, "C8": -0.04, "C10": 0.69, "C11": 0.0, "O15": -1.15, "C16": 0.0, "C20": 0.8, "O21": -1.14, "C22": -0.17, "C24": 0.69, "C25": -0.18, "O29": -1.14, "O30": -1.06}, "work_function_eV": {"clean": 5.04, "with_it": 4.16}, "d_band_centre_of_the_bonded_atoms_when_clean_eV": -2.45, "largest_move_of_a_slab_atom_Å": 0.2, "wavenumbers_cm-1": "1083i 18 43 48 53 65 70 87 99 102 111 123 129 133 145 149 157 168 198 201 205 219 240 268 304 314 337 382 386 434 446 522 531 534 546 565 611 625 633 652 683 770 840 901 908 918 925 945 985 994 999 999 1001 1005 1014 1165 1176 1202 1216 1245 1282 1312 1334 1338 1342 1345 1387 1402 1408 1416 1420 1420 1424 1474 1479 1492 1534 2906 2929 2935 2965 2990 2994 3010 3022 3035 3038 3042 3098 3105", "structure_Å": "Cu1 0.00 0.00 2.05; C2 1.27 1.33 4.61; H3 2.05 0.69 4.18; H4 0.43 0.67 4.88; H5 1.66 1.82 5.52; C6 0.82 2.31 3.57; O7 0.28 1.86 2.50; C8 1.00 3.70 3.79; H9 1.33 4.00 4.78; C10 0.77 4.72 2.87; C11 0.87 6.16 3.28; H12 -0.09 6.66 3.08; H13 1.62 6.67 2.65; H14 1.14 6.28 4.34; O15 0.48 4.51 1.61; C16 -1.54 -3.74 3.28; H17 -2.57 -3.42 3.07; H18 -1.43 -3.82 4.38; H19 -1.36 -4.74 2.85; C20 -0.56 -2.72 2.77; O21 -0.94 -1.51 2.83; C22 0.74 -3.17 2.35; H23 0.91 -4.22 2.61; C24 1.91 -2.32 2.62; C25 3.02 -2.86 3.32; H26 3.76 -2.13 3.67; H27 3.74 -3.46 2.24; H28 2.84 -3.72 3.97; O29 1.95 -1.09 2.18; O30 4.27 -3.85 1.24; Cu(s) 0.45 1.30 -0.05; Cu(s) 1.71 -0.88 0.11; Cu(s) -0.86 -0.94 -0.06; Cu(s) 0.49 5.76 0.01; Cu(s) 0.42 -3.20 0.19; Cu(s) 4.21 -5.43 0.07; Cu(s) 2.97 -3.12 -0.05; Cu(s) 5.62 -3.05 0.07"}}, "notes": ["Whatever has over nine atoms other than H is in a wider cell than the rest. Each energy is taken against its own cell's clean slab."], "notes_on_the_results": {"doubts": ["The minimum just before the top, with the reactants side by side, lies 0.11 eV below them apart, so the barrier from there is that much higher."]}, "run_times": ["a search for a fragment's poses with the learned potential PET-MAD (129 atoms): 3,281 s on 16 vCPUs (AMD EPYC).", "a search for a step's saddles with the learned potential PET-MAD (130 atoms): 1,381 s on 16 vCPUs (AMD EPYC).", "rev-vdW-DF2 search for a saddle and its ends in our DFT code, with the learned potential PET-MAD choosing the steps, 2 runs (130 atoms): 832 to 1,796 s each on 16 vCPUs (AMD EPYC).", "rev-vdW-DF2 relaxation of a slab in our DFT code (100 atoms): 52 s on 16 vCPUs (AMD EPYC).", "rev-vdW-DF2 single point on a slab in our DFT code, with a search for lower electronic states, 3 runs (100 to 130 atoms): 39 to 1,407 s each on 16 vCPUs (AMD EPYC, Intel Xeon).", "r²SCAN+rVV10 single point on a slab in our DFT code, with a search for lower electronic states, 2 runs (100 to 130 atoms): 264 to 498 s each on 16 vCPUs (AMD EPYC, Intel Xeon).", "optB88-vdW single point on a slab in our DFT code, with a search for lower electronic states, 2 runs (100 to 130 atoms): 125 to 194 s each on 16 vCPUs (AMD EPYC, Intel Xeon).", "RPBE single point on a slab in our DFT code, with a search for lower electronic states, 2 runs (100 to 130 atoms): 118 to 303 s each on 16 vCPUs (Intel Xeon).", "searches for saddles and their ends with a learned potential, and not DFT (130 atoms): 24 s on one shared H100.", "rev-vdW-DF2 force constants of an adsorbate by finite differences in our DFT code, 5 runs (130 atoms): 838 to 2,097 s each on 16 vCPUs (AMD EPYC, Intel Xeon)."]}